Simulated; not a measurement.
{"formula": "Hf2CrZn", "space_group": "P4/mmm", "property": "orbital make-up of the electronic states", "method": {"name": "r²SCAN, with Löwdin's projections of the states", "program": "our DFT code", "known_error": "In our tests on 61 crystals, our DFT code and VASP agreed within 0.05 eV on a centre and 1 point on a share nine times in ten, but another choice of orbitals often changes a share by 10 to 60% of itself, and typically moves a centre by 0.1 eV, or by 0.3 for an early metal's d and 0.7 for a metal's p."}, "notes": ["Our DFT code projects the states on free atoms' orbitals, made orthogonal by Löwdin's method, and our own script averages over energy, so counts and shares are approximate.", "A shell's centre is the mean energy of the middle 80% of its filled states, over all its element's atoms, and its marks are the means around their 10% and 90% points. Its count includes its share of the bonds, so a formally empty shell has one too.", "In our tests against measurement (in arXiv:1505.05245 and arXiv:2007.11150), r²SCAN put the d states of Zn and Cd 1.6 to 3.2 eV too high.", "Energies are from the Fermi level, and states are counted down to −17 eV. A shell may have gaps between its marks, so its centre is a mean and needn't be a level. Weight in a distant band can pull a mark far out, and the centre too.", "Densities of states are of both spins, and are converged to about 5%, except beside narrow peaks and in dips. Those at the Fermi level are averaged over about 0.1 eV, so beside a steep edge they take in its tail.", "The rest of the states lies in shells that aren't named, such as most elements' outer s, or in no orbital, as between the atoms. Most metals' empty p shells aren't projected on, so their neighbours' counts and shares take in part of that weight.", "These states are calculated without spin–orbit coupling, which would split Hf 5d.", "The remaining notes are on the crystal's structure and ground state.", "r²SCAN puts the magnetic metals Cr, Fe and Co too low in energy beside many of their compounds, so one that has been made can seem unstable, most of all where that element is among its competing phases.", "r²SCAN can give a metal moments that are too large, or that the real one lacks, and can choose the wrong order."], "values": {"filled_shells": {"Hf 5d": {"electrons_per_atom": 3.3, "centre_eV": -2.01, "lower_mark_eV": -4.6, "upper_mark_eV": -0.5}, "Cr 3d": {"electrons_per_atom": 5.1, "centre_eV": -1.88, "lower_mark_eV": -3.1, "upper_mark_eV": -0.5}, "Zn 3d": {"electrons_per_atom": 9.9, "centre_eV": -7.36, "lower_mark_eV": -7.5, "upper_mark_eV": -7.2}}, "states_at_the_fermi_level_per_eV_per_atom": 0.72, "mean_states_per_eV_per_atom_in_ranges_from_the_fermi_level": {"−1.5 to 0 eV": 0.8, "−0.3 to 0 eV": 0.72, "0 to 0.3 eV": 0.61, "0 to 1.5 eV": 0.77}, "shares_at_the_fermi_level_percent": {"Hf 5d": 47, "Cr 3d": 33, "Zn 3d": 1, "the rest": 19}, "states_at_the_fermi_level_per_eV_per_atom_of_its_element": {"Hf 5d": 0.68, "Cr 3d": 0.95, "Zn 3d": 0.017}}, "structure": {"cell": {"a": 3.23, "c": 6.754}, "sites": [["Hf", "2g", 0, 0, 0.2444], ["Cr", "1c", 0.5, 0.5, 0], ["Zn", "1d", 0.5, 0.5, 0.5]], "relaxed_in": "r²SCAN", "starting_structure": "a calculated one from the Alexandria database"}, "ground_state": {"method": "r²SCAN", "program": "our DFT code", "energy_above_hull_meV_per_atom": 91, "magnetic_order": "ferromagnetic"}, "notes_on_the_results": {"notes": ["Within 1.5 eV of the Fermi level the density of states, per eV and atom and averaged over about 0.1 eV, is highest (1.12) at −0.75 eV. It stays above half of that from −1.03 to +0.23 eV. Within 1.5 eV of the Fermi level it is lowest (0.52) at −1.10 eV."]}, "run_times": {"this_property": ["Our DFT code, r²SCAN single point with density of states (4 atoms, 726 k-points, 4,000-point k-mesh for the density of states, spin-polarised): 1.9 min on 4 vCPUs (Intel Xeon)."]}}